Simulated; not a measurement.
{"formula": "C14H14N2O4S", "space_group": "P-1", "property": "effective masses", "method": {"name": "r²SCAN+rVV10 without spin–orbit coupling or phonons, as the bare bands' conductivity masses, averaged over each edge's carriers at 300 K", "program": "The DFT code and BoltzTraP2 26.3.1"}, "notes": ["A carrier's mass is the harmonic mean over directions.", "The distance to the next band is the least at one k-point, among the states within 0.1 eV of the edge.", "A density-of-states mass gives the effective density of states at 300 K, and can lie under the conductivity mass where a band isn't parabolic.", "Values are capped at 50 mₑ. A heavier mass is only rough, and the interpolation's noise can make it far too light.", "Coordinates of k are in the reciprocal axes of the conventional cell.", "The remaining notes are on the crystal's structure and ground state.", "In a crystal of molecules, the gap in r²SCAN+rVV10 was typically 35 to 45% narrower than by G₀W₀ in our tests."], "structure": {"cell": {"a": 6.946, "b": 9.029, "c": 11.272, "alpha": 94.58, "beta": 97.67, "gamma": 105.73}, "sites": [["C", "2i", 0.0422, 0.0988, 0.3266], ["C", "2i", 0.1055, 0.7944, 0.5163], ["C", "2i", 0.0674, 0.3325, 0.5097], ["C", "2i", 0.1156, 0.9107, 0.6086], ["C", "2i", 0.2128, 0.2273, 0.3538], ["C", "2i", 0.2089, 0.5505, 0.9337], ["C", "2i", 0.232, 0.413, 0.9741], ["C", "2i", 0.2262, 0.3448, 0.445], ["C", "2i", 0.2746, 0.8073, 0.445], ["C", "2i", 0.2345, 0.8336, 0.9687], ["C", "2i", 0.2587, 0.686, 0.0116], ["C", "2i", 0.3079, 0.4072, 0.0963], ["C", "2i", 0.3337, 0.6807, 0.1326], ["C", "2i", 0.3575, 0.5459, 0.1742], ["H", "2i", -0.032, 0.9929, 0.744], ["H", "2i", 0.0794, 0.4231, 0.5816], ["H", "2i", 0.1997, 0.9059, 1.0404], ["H", "2i", 0.1512, 0.5477, 0.8392], ["H", "2i", 0.1147, 0.8114, 0.8907], ["H", "2i", 0.2584, 0.8784, 0.3723], ["H", "2i", 0.2489, 1.0101, 0.6303], ["H", "2i", 0.2903, 0.1789, 0.0693], ["H", "2i", 0.2736, 0.6934, 0.4041], ["H", "2i", 0.3587, 0.4442, 0.4658], ["H", "2i", 0.3747, 0.786, 0.1954], ["H", "2i", 0.4214, 0.8622, 0.5012], ["H", "2i", 0.3729, 0.9012, 0.9402], ["H", "2i", 0.4199, 0.5473, 0.2676], ["O", "2i", 0.0955, 0.2885, 0.7832], ["O", "2i", 0.2002, 0.1543, 0.9142], ["O", "2i", 0.4339, 0.083, 0.2493], ["O", "2i", 0.4173, 0.6363, 0.673], ["N", "2i", 0.1726, 0.2785, 0.8854], ["N", "2i", 0.3309, 0.2712, 0.135], ["S", "2i", 0.4122, 0.2362, 0.2721]], "relaxed_in": "r²SCAN+rVV10", "starting_structure": "a measured one from the Crystallography Open Database"}, "values": {"electron_mass_mₑ": 46, "electron_masses_by_direction_mₑ": {"at 23° from [110]": 24, "at 7° from [1−10]": "over 50", "at 4° from the normal to the ab plane": "over 50"}, "electron_density_of_states_mass_mₑ": 14, "effective_density_of_conduction_states_at_300_K_per_cm3": 1.4e+21, "conduction_bottom_at": "zone-boundary point k = (0, 0.5, −0.5)", "distance_to_the_next_conduction_band_eV": 0.0, "hole_mass_mₑ": 5.1, "hole_masses_by_direction_mₑ": {"at 5° from a": 2.3, "at 20° from c": 9.8, "at 16° from the normal to the ac plane": 17}, "hole_density_of_states_mass_mₑ": 5.1, "effective_density_of_valence_states_at_300_K_per_cm3": 2.9e+20, "valence_top_at": "zone-boundary point k = (0.5, 0, −0.5)", "distance_to_the_next_valence_band_eV": 0.31}, "ground_state": {"method": "r²SCAN+rVV10", "program": "dft", "energy_above_hull_meV_per_atom": 306, "magnetic_order": "none"}, "notes_on_the_results": {"notes": ["Electrons, whose edge lies at the zone-boundary point k = (0, 0.5, −0.5): 23.9 mₑ at 23° from [110], 64 at 7° from [1−10] and 140 at 4° from the normal to the ab plane, with a harmonic mean of 46.5. Their density-of-states mass, with all bands and valleys, is 14.3 mₑ. At the edge's own wavevector, the next band lies 0.13 eV higher. Among the states within 0.1 eV of the edge, that vertical distance falls to zero.", "The remaining notes are on the crystal's structure and ground state.", "Its volume ends 8% smaller than in the measured structure from which it began. The calculation leaves out thermal and zero-point expansion."], "on_the_method": {"known_error": "We have no test on crystals of molecules or on bands as narrow as its electrons' and holes', whose masses depend strongly on the functional, and whose real carriers often hop as small polarons."}}, "run_times": {"this_property": ["r²SCAN+rVV10 single point with band energies, 5 runs (70 atoms, 18 k-points): from 32 s (bands at 46 k-points) to 2.6 min (bands at 320 k-points) on 16 vCPUs, summing to 5.3 min.", "BoltzTraP2, band interpolation and Boltzmann transport (70 atoms, 4 bands, 348 irreducible k-points): 3 s on 4 vCPUs (AMD EPYC).", "Together these used 86 vCPU-minutes."]}}